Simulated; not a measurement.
{"formula": "V6AlSb", "space_group": "Pm-3", "property": "optical response and colour of a metal", "method": {"name": "r²SCAN", "program": "dft", "known_error": "In our tests on 21 metals, its reflectance near 633 nm missed the measured one by 4 percentage points in the median, but by 19 to 28 in copper, TiN and AuAl₂, and in an earlier test by 38 in VN."}, "notes": ["The spectrum is that of independent particles, without local fields or spin–orbit coupling. The free electrons' damping isn't calculated, but taken as 0.1 eV. The transitions between bands are smeared by 0.1 eV, and their lifetimes, which would smooth peaks and dips, are left out.", "A reflectance is a flat surface's at normal incidence, and the colour is that of its mirror reflection in daylight. They and ε are means over polarisations. The film is free-standing and has that mean ε, and the sunlight is AM1.5G. The sphere is far smaller than the wavelength, and a value for a range is a mean over photon energy.", "These are the figures of the magnetic order that is given, and can change much with that order. The plasma energy and colour can be far off if the moments are false.", "The lowest plasmon is taken as the first energy at which ε₁ rises through zero with an ε₂ under 2, or under 5 if that zero is sharp. The strongest peak of energy loss can lie far higher. Over 8 eV ε₁ often grazes zero, so the plasmon can be many eV wide, and another zero could have counted. Its energy hasn't been tested against measurement."], "caution": "The crystal's structure or ground state is in some doubt; see the notes after the results.", "structure": {"cell": {"a": 4.851}, "sites": [["V", "6f", 0.236, 0, 0.5], ["Al", "1a", 0, 0, 0], ["Sb", "1b", 0.5, 0.5, 0.5]], "relaxed_in": "r²SCAN", "starting_structure": "a calculated one from the Materials Project"}, "values": {"unscreened_plasma_energy_of_free_electrons_eV": 2.86, "lowest_plasmon_eV": 19.83, "interband_onset_eV": null, "reflectance_percent": {"450 nm": 58, "550 nm": 59, "633 nm": 61, "650 nm": 61}, "permittivity_at_633_nm": {"ε1": -1.0, "ε2": 31}, "interband_ε2": {"0.5 eV": 78, "0.75 eV": 60, "1 eV": 49, "1.25 eV": 37, "1.5 eV": 31, "2 eV": 30, "3 eV": 19, "5 eV": 8.7}, "plasmonic_quality_−ε1/ε2_at_633_nm": 0.03, "colour_CIELAB": {"L*": 82, "a*": 0, "b*": 2, "C*": 2}, "sunlight_absorbed_by_an_opaque_piece_percent": 38, "daylight_through_a_10_nm_film_percent": 16, "absorption_of_a_small_sphere_in_water_um2_per_um3": {"400 to 700 nm": 11, "700 to 1350 nm": 3.9}, "mean_interband_ε2_from_800_to_2500_nm": 48}, "ground_state": {"method": "r²SCAN", "program": "dft", "energy_above_hull_meV_per_atom": 62, "magnetic_order": "ferromagnetic"}, "notes_on_the_results": {"notes": ["The mean ε₁ first rises through zero at 0.65 eV, but with an ε₂ of 65 that is too damped to count as a plasmon. The lowest zero that is sharp, or has little loss, is the plasmon at 19.83 eV.", "Up to 8 eV, the mean ε₂ of the transitions between bands has a local peak of 7.6 at 6.7 eV. It is already over 1 at 0.3 eV, the lowest energy that is looked at, so no onset is given. A clear window, in which it stays under 1 just above the plasmon, is looked for only where the plasmon lies under 5 eV.", "The absorption of a small sphere of it in water has no strong, clear peak between 0.5 and 5 eV, but rises to 61 μm² per μm³ by 5 eV. The sphere's plasmon needs ε₁ near −3.5 and a small ε₂.", "The remaining notes are on the crystal's structure and ground state.", "DFT often gives a metal weak moments that the real one lacks, so this one's may not be real."]}, "run_times": {"this_property": ["r²SCAN single point with independent-particle optics (8 atoms, 864 k-points, 117 bands, k·p interpolation between the k-points, spin-polarised): 1.7 min on 4 vCPUs (AMD EPYC)."]}}